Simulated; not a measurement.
{"formula": "MgCrO3", "space_group": "P-1", "property": "magnetic ordering temperature, exchange couplings and magnons", "method": {"name": "r²SCAN+U (U = 1 eV on Cr) fit to collinear orders' energies, with a classical Monte Carlo", "program": "The DFT code and UppASD 6.0.2", "known_error": "On oxides and fluorides with a U it was mostly too low, and came within a quarter of the measured ordering temperature for 7 of 9 in our first test but only 1 of 11 in a second, where it gave 0.1 to 2 times the measured one, and it was far too high for a ferromagnetic iodide."}, "notes": ["These values belong to the calculated collinear order, which may well not be the real one, and another order would have others.", "The couplings are from the energies of collinear orders, with the relaxed crystal held. 26 runs were made, in cells of up to 20 atoms. The k-meshes have 96 to 210 points.", "The Curie–Weiss temperature is much rougher than an ordering temperature, and can have the wrong sign where couplings compete.", "A coupling's neighbours are the number of such pairs that an atom of its first site has, on average.", "With the same couplings, quantum spins S would have mean-field and Curie–Weiss temperatures (S + 1)/S times as large as these classical ones.", "With a U the couplings and magnons may still be too strong. Classical spins order too low, which can hide that in the temperature.", "The remaining notes are on the crystal's structure and ground state.", "r²SCAN+U can choose the wrong magnetic order, or give one to a crystal that really has none.", "With a U, an order of the d orbitals can distort a crystal far more than it really does."], "caution": "The crystal's structure or ground state is in some doubt; see the notes after the results.", "values": {"curie_temperature_K": 46, "mean_field_temperature_K": 110, "curie_weiss_temperature_K": 110, "model_keeps_the_order": true, "magnon_bandwidth_meV": 61, "spin_wave_stiffness_meV_Å2": 29, "exchange_stiffness_pJ_per_m": 0.47, "mean_spins_with_what_they_induce_μB": {"Cr": 2.0}, "chief_couplings": [{"pair": "Cr–Cr", "distance_Å": 2.84, "neighbours": 1, "J_meV": 6.8}, {"pair": "Cr–Cr", "distance_Å": 2.88, "neighbours": 1, "J_meV": 17.8}, {"pair": "Cr–Cr", "distance_Å": 2.99, "neighbours": 1, "J_meV": -3.0}, {"pair": "Cr–Cr", "distance_Å": 4.2, "neighbours": 1, "J_meV": 1.7}, {"pair": "Cr–Cr", "distance_Å": 4.91, "neighbours": 2, "J_meV": 1.1}, {"pair": "Cr–Cr", "distance_Å": 4.98, "neighbours": 2, "J_meV": 0.6}, {"pair": "Cr–Cr", "distance_Å": 5.05, "neighbours": 2, "J_meV": -0.33}, {"pair": "Cr–Cr", "distance_Å": 5.34, "neighbours": 2, "J_meV": 0.36}, {"pair": "Cr–Cr", "distance_Å": 5.4, "neighbours": 2, "J_meV": 0.16}, {"pair": "Cr–Cr", "distance_Å": 5.47, "neighbours": 2, "J_meV": 0.13}, {"pair": "Cr–Cr", "distance_Å": 5.55, "neighbours": 1, "J_meV": 0.38}, {"pair": "Cr–Cr", "distance_Å": 5.55, "neighbours": 1, "J_meV": 0.33}, {"pair": "Cr–Cr", "distance_Å": 5.8, "neighbours": 1, "J_meV": 0.23}, {"pair": "Cr–Cr", "distance_Å": 5.81, "neighbours": 1, "J_meV": 0.18}]}, "structure": {"cell": {"a": 4.911, "b": 4.977, "c": 5.337, "alpha": 92.37, "beta": 115.64, "gamma": 118.55}, "sites": [["Mg", "2i", 0.2089, 0.3492, 0.0739], ["Cr", "2i", 0.1962, 0.836, 0.5403], ["O", "2i", 0.0171, 0.9573, 0.7344], ["O", "2i", 0.2886, 0.5684, 0.7279], ["O", "2i", 0.3152, 0.7783, 0.2581]], "relaxed_in": "r²SCAN+U (U = 1 eV on Cr)", "starting_structure": "a calculated one from the Alexandria database"}, "ground_state": {"method": "r²SCAN+U", "program": "dft", "energy_above_hull_meV_per_atom": 68, "magnetic_order": "ferromagnetic", "kind_of_order_is_decided_in_this_method": false}, "notes_on_the_results": {"notes": ["They are fitted to E = −Σ J e·e over pairs of unit vectors, so a positive J favours parallel spins. There are 15 couplings, out to 7.1 Å, which take in those of longer bonds. Of the couplings, 1 is too small to tell from none, and taken as none. The fit has no separate term for 8 bonds within that reach, the shortest at 5.80 Å, so their couplings are either missing or taken in by others. The fit misses the energies by 0.06 meV per spin, where those energies span 30 meV per spin.", "All of one atom's couplings add up to: Cr +28.5 meV.", "In the model this order is stable against every small turn, so no spiral, canting or other order lies lower.", "The magnons are from linear spin-wave theory without anisotropy. Their stiffness is the geometric mean of three principal values that run from 8.8 to 71 meV Å².", "The remaining notes are on the crystal's structure and ground state.", "The crystal's relaxation began in space group R-3 with 10 atoms in the primitive cell, and didn't keep that symmetry.", "Learned potentials relaxed some other structures of this formula and put them higher, and DFT didn't calculate them, so one may still be lower.", "The magnetic order is undecided, since the lowest states are too close to rank with confidence.", "In our tests on oxides of tetravalent or pentavalent Cr, so narrow a gap in r²SCAN with a U was typically a quarter of HSE06's. So it may be several times too narrow, though the only one that we could set against measurement was too wide."]}, "run_times": {"this_property": ["r²SCAN+U single point, 26 runs (spin-polarised): from 9 s (20 atoms, 108 k-points) to 26 s (20 atoms, 96 k-points) on 16 vCPUs, summing to 6.6 min.", "UppASD, classical Heisenberg Monte Carlo temperature scan with the model's ground state and spin waves (2 spins and 20 couplings per cell, supercells of some thousands of spins): 27 s on 16 vCPUs (Intel Xeon).", "Together these used 1.9 vCPU-hours."]}}